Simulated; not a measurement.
{"formula": "Ba5SrPd4", "space_group": "C2/m", "property": "orbital make-up of the electronic states", "method": {"name": "r²SCAN, with Löwdin's projections of the states", "program": "our DFT code", "known_error": "In our tests on 61 crystals, our DFT code and VASP agreed within 0.05 eV on a centre and 1 point on a share nine times in ten, but another choice of orbitals often changes a share by 10 to 60% of itself, and typically moves a centre by 0.1 eV, or by 0.3 for an early metal's d and 0.7 for a metal's p."}, "notes": ["Our DFT code projects the states on free atoms' orbitals, made orthogonal by Löwdin's method, and our own script averages over energy, so counts and shares are approximate.", "A shell's centre is the mean energy of the middle 80% of its filled states, over all its element's atoms, and its marks are the means around their 10% and 90% points. Its count includes its share of the bonds, so a formally empty shell has one too.", "Energies are from the Fermi level, and states are counted down to −12 eV, or −17 for Ba 5p. A shell may have gaps between its marks, so its centre is a mean and needn't be a level. Weight in a distant band can pull a mark far out, and the centre too.", "Densities of states are of both spins, and are converged to about 5%, except beside narrow peaks and in dips. Those at the Fermi level are averaged over about 0.1 eV, so beside a steep edge they take in its tail.", "The rest of the states lies in shells that aren't named, such as most elements' outer s, or in no orbital, as between the atoms. Most metals' empty p shells aren't projected on, so their neighbours' counts and shares take in part of that weight.", "The empty d shells of Ba and Sr are projected on for the shares, and not for the counts.", "The d shells of Ba and Sr are wide enough to take in part of the neighbours' states, so their weight at the Fermi level can be too high.", "These states are calculated without spin–orbit coupling, which would split Ba 5p."], "caution": "The crystal's structure or ground state is in some doubt; see the notes after the results.", "structure": {"cell": {"a": 19.755, "b": 4.57, "c": 9.039, "beta": 104.01}, "sites": [["Ba", "2a", 0, 0, 0], ["Ba", "4i", 0.3357, 0, 0.6472], ["Ba", "4i", 0.3397, 0, 0.1784], ["Sr", "2c", 0, 0, 0.5], ["Pd", "4i", 0.1682, 0, 0.5955], ["Pd", "4i", 0.4996, 0, 0.7509]], "relaxed_in": "r²SCAN", "starting_structure": "a calculated one from the Alexandria database"}, "values": {"filled_shells": {"Ba 5p": {"electrons_per_atom": 6.0, "centre_eV": -14.19, "lower_mark_eV": -14.4, "upper_mark_eV": -14.0}, "Pd 4d": {"electrons_per_atom": 9.7, "centre_eV": -2.74, "lower_mark_eV": -3.0, "upper_mark_eV": -2.5}}, "states_at_the_fermi_level_per_eV_per_atom": 0.46, "mean_states_per_eV_per_atom_in_ranges_from_the_fermi_level": {"−1.5 to 0 eV": 0.42, "−0.3 to 0 eV": 0.36, "0 to 0.3 eV": 0.58, "0 to 1.5 eV": 0.92}, "shares_at_the_fermi_level_percent": {"Ba 5d": 58, "Sr 4d": 5, "Pd 4d": 3, "the rest": 34}, "states_at_the_fermi_level_per_eV_per_atom_of_its_element": {"Ba 5d": 0.53, "Sr 4d": 0.25, "Pd 4d": 0.032}}, "ground_state": {"method": "r²SCAN", "program": "our DFT code", "energy_above_hull_meV_per_atom": 53, "magnetic_order": "ferromagnetic", "kind_of_order_is_decided_in_this_method": false}, "notes_on_the_results": {"notes": ["Within 1.5 eV of the Fermi level the density of states, per eV and atom and averaged over about 0.1 eV, is highest (1.59) at the upper end of that range. Within 1.5 eV of the Fermi level it is lowest (0.11) at −1.00 eV.", "The remaining notes are on the crystal's structure and ground state.", "The magnetic order is undecided, since no order with opposed spins was tried. DFT often gives a metal weak moments that the real one lacks, so this one's may not be real."]}, "run_times": {"this_property": ["Our DFT code, r²SCAN single point with density of states, 4 runs (10 atoms, 1,800-point k-mesh for the density of states, spin-polarised): from 8.2 min (256 k-points) to 16 min (864 k-points) on 16 vCPUs (AMD EPYC), summing to 54 min.", "Of these, the runs added for the analysis of the shells (methods run: r²SCAN) used 6.1 vCPU-hours.", "Of these, the runs added for the analysis of the Fermi level (methods run: r²SCAN) used 8.4 vCPU-hours.", "A calculation may also rest on runs that weren't added for it."]}}